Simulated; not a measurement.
{"series": "Co(0001) | 7 atomic planes of N-terminated TiN(111) | another conductor", "what_changes": "that conductor, and with it the match of the lattices", "about": "These values are gathered from the members' own records, and the series may have further members that aren't given here. A pair of members is compared in the methods that have both. The methods disagree on it if two put it in opposite orders, each by more than any stated margin, and it's otherwise too close to tell if one is within that margin. Signs are counted likewise. A percentage is null where the mean size is within the margin. Agreement between methods doesn't show that they're right.", "quantities": [{"quantity": "the specific resistance at 300 K, in fΩ m²", "methods_and_checks": ["Landauer transmission at zero bias between perfect leads, by plane-wave DFT, with every method on one structure. The value is 1/G − (1/G₁ + 1/G₂)/2, where G₁ and G₂ are the ballistic conductances of the two leads alone. In a magnet each spin's resistance is found alone, and the two are combined in parallel. This method missed its lab check. On sharp joins of 27 pairs of elemental metals, the main method differed from the resistances measured in cold, mostly sputtered multilayers by a factor of 1.8 on average, with 16 too high, and several off by over threefold. A magnet counted by a quarter of the sum of its two spins' resistances. Without the 4 pairs that mix most in those samples the mean factor was 1.6. Where two pairs' measurements differ by over 75%, it ordered them rightly 83% of the time. Through a layer of h-BN it was many orders of magnitude under the one measurement, whose transferred sheet may not have been in clean contact. We found no usable measurement for a conducting liner, a residue or a compound's join."], "members": [{"member": "Cu(111)"}, {"member": "Co(0001)"}, {"member": "Mo(110)"}, {"member": "Ru(0001)"}]}, {"quantity": "the work of adhesion (the least, where several interfaces were parted), in J/m²", "methods_and_checks": ["Plane-wave DFT, at 0 K, with the other methods as single points. Works of adhesion missed our lab check, on 12 similar pairs, nearly all with Cu. Clean cells at 0 K differed from the measurements, most of which were made hot, by 99% of their size on average (10 too high)."], "members": [{"member": "Cu(111)"}, {"member": "Co(0001)"}, {"member": "Mo(110)"}, {"member": "Ru(0001)"}]}]}